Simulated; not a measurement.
{"series": "Core levels after adsorption of SiH2Cl2 on hydroxylated crystalline oxides", "what_changes": "the oxide", "about": "These values are gathered from the members' own records, and the series may have further members that aren't given here. A pair of members is compared in the methods that have both. The methods disagree on it if two put it in opposite orders, each by more than any stated margin, and it's otherwise too close to tell if one is within that margin. Signs are counted likewise. A percentage is null where the mean size is within the margin. Agreement between methods doesn't show that they're right.", "quantities": [{"quantity": "Si 2p3/2 binding energy from the clean face's vacuum level, in eV", "methods_and_checks": ["Plane-wave PAW DFT in VASP 6.6.1, as the difference of total energies with and without a core hole, corrected on a surface for the hole's periodic images. Each functional takes the same structure, which r²SCAN+rVV10 in our DFT code relaxed, mostly from a learned potential's proposal. Each element's binding energies are tied to one measured line, so the functionals' agreement on their size shows little, and it's their changes between members that test them. The runs have a frozen core, and on our test molecules r²SCAN's 2p shifts of Al, Si, P and S were on average 6 to 7% larger than all-electron PySCF's, by up to 0.6 eV, and some metals' were off by as large a share or more. A small shift whose initial- and final-state parts nearly cancel can be off by a larger one. A member with unlike atoms of an element gives the sort that its note names. Unless the quantity names an element, that atom can be of another element from one member to the next, as the one that binds comes first. Outside metals each face has its own zero, its vacuum level, so a change of binding energy between faces includes that of their potentials, and spectra wouldn't show it as it stands. Members can differ in their site and coverage, and their own records have the known errors."], "members": [{"member": "hydroxylated MgO(111), with 13.1 bridging OH per nm²", "note": "2p3/2 of Si in SiH2Cl2, bonded to 2 H and 2 Cl, and to O of the surface; its sort is unchecked against measurements", "r²SCAN": 104.91, "HSE06": 104.94, "PBEsol": 104.79}, {"member": "hydroxylated α-Al₂O₃(0001), with 15.3 bridging OH per nm²", "note": "2p3/2 of Si in SiH2Cl2, bonded to 2 H and 2 Cl, and to O of the surface; its sort is unchecked against measurements", "r²SCAN": 106.35, "HSE06": 106.41, "PBEsol": 106.19}, {"member": "hydroxylated anatase TiO₂(001), with 4.7 terminal OH per nm²", "note": "2p3/2 of Si in SiH2Cl2, bonded to 2 H and 2 Cl, and to O of the surface; its own record has a doubt; its sort is unchecked against measurements", "r²SCAN": 107.64, "HSE06": 107.81, "PBEsol": 107.42}, {"member": "hydroxylated wurtzite ZnO(0001), with 5.6 bridging OH per nm²", "note": "2p3/2 of Si in SiH2Cl2, bonded to 2 H and 2 Cl, and to O of the surface; its own record has a doubt; its sort is unchecked against measurements", "r²SCAN": 105.31, "HSE06": 105.41, "PBEsol": 105.13}, {"member": "hydroxylated monoclinic ZrO₂(-111), with 4.5 bridging OH per nm²", "note": "2p3/2 of Si in SiH2Cl2, bonded to 2 H and 2 Cl, and to 2 O of the surface; its sort is unchecked against measurements", "r²SCAN": 106.27, "HSE06": 106.37, "PBEsol": 106.11}], "agreement": {"margin": 0.1, "all methods": {"on_each_member's_sign": {"agree": 5, "disagree": 0}, "on_each_pair's_order": {"agree": 9, "disagree": 0, "too_close_to_tell": 1}}, "HSE06 against r²SCAN": {"on_each_member's_sign": {"agree": 5, "disagree": 0}, "on_each_pair's_order": {"agree": 9, "disagree": 0, "too_close_to_tell": 1}, "mean_difference": 0.092, "mean_absolute_difference_as_percent_of_the_mean_size": 0.1, "mean_absolute_difference_in_changes_between_members_as_percent_of_their_mean_size": 4.9}, "PBEsol against r²SCAN": {"on_each_member's_sign": {"agree": 5, "disagree": 0}, "on_each_pair's_order": {"agree": 9, "disagree": 0, "too_close_to_tell": 1}, "mean_difference": -0.168, "mean_absolute_difference_as_percent_of_the_mean_size": 0.2, "mean_absolute_difference_in_changes_between_members_as_percent_of_their_mean_size": 3.4}}}, {"quantity": "shift from free SiH2Cl2's Si bonded to 2 H and 2 Cl, in eV", "methods_and_checks": ["Plane-wave PAW DFT in VASP 6.6.1, as the difference of total energies with and without a core hole, corrected on a surface for the hole's periodic images. Each functional takes the same structure, which r²SCAN+rVV10 in our DFT code relaxed, mostly from a learned potential's proposal. Each element's binding energies are tied to one measured line, so the functionals' agreement on their size shows little, and it's their changes between members that test them. The runs have a frozen core, and on our test molecules r²SCAN's 2p shifts of Al, Si, P and S were on average 6 to 7% larger than all-electron PySCF's, by up to 0.6 eV, and some metals' were off by as large a share or more. A small shift whose initial- and final-state parts nearly cancel can be off by a larger one. A member with unlike atoms of an element gives the sort that its note names. Unless the quantity names an element, that atom can be of another element from one member to the next, as the one that binds comes first. Outside metals each face has its own zero, its vacuum level, so a change of binding energy between faces includes that of their potentials, and spectra wouldn't show it as it stands. Members can differ in their site and coverage, and their own records have the known errors."], "members": [{"member": "hydroxylated MgO(111), with 13.1 bridging OH per nm²", "note": "2p3/2 of Si in SiH2Cl2, bonded to 2 H and 2 Cl, and to O of the surface; counted from free SiH2Cl2's Si bonded to 2 H and 2 Cl; its sort is unchecked against measurements", "r²SCAN": -3.93, "HSE06": -3.95, "PBEsol": -3.95}, {"member": "hydroxylated α-Al₂O₃(0001), with 15.3 bridging OH per nm²", "note": "2p3/2 of Si in SiH2Cl2, bonded to 2 H and 2 Cl, and to O of the surface; counted from free SiH2Cl2's Si bonded to 2 H and 2 Cl; its sort is unchecked against measurements", "r²SCAN": -2.5, "HSE06": -2.47, "PBEsol": -2.54}, {"member": "hydroxylated anatase TiO₂(001), with 4.7 terminal OH per nm²", "note": "2p3/2 of Si in SiH2Cl2, bonded to 2 H and 2 Cl, and to O of the surface; counted from free SiH2Cl2's Si bonded to 2 H and 2 Cl; its own record has a doubt; its sort is unchecked against measurements", "r²SCAN": -1.2, "HSE06": -1.08, "PBEsol": -1.31}, {"member": "hydroxylated wurtzite ZnO(0001), with 5.6 bridging OH per nm²", "note": "2p3/2 of Si in SiH2Cl2, bonded to 2 H and 2 Cl, and to O of the surface; counted from free SiH2Cl2's Si bonded to 2 H and 2 Cl; its own record has a doubt; its sort is unchecked against measurements", "r²SCAN": -3.54, "HSE06": -3.48, "PBEsol": -3.61}, {"member": "hydroxylated monoclinic ZrO₂(-111), with 4.5 bridging OH per nm²", "note": "2p3/2 of Si in SiH2Cl2, bonded to 2 H and 2 Cl, and to 2 O of the surface; counted from free SiH2Cl2's Si bonded to 2 H and 2 Cl; its sort is unchecked against measurements", "r²SCAN": -2.58, "HSE06": -2.52, "PBEsol": -2.63}], "agreement": {"margin": 0.1, "all methods": {"on_each_member's_sign": {"agree": 5, "disagree": 0}, "on_each_pair's_order": {"agree": 9, "disagree": 0, "too_close_to_tell": 1}}, "HSE06 against r²SCAN": {"on_each_member's_sign": {"agree": 5, "disagree": 0}, "on_each_pair's_order": {"agree": 9, "disagree": 0, "too_close_to_tell": 1}, "mean_difference": 0.05, "mean_absolute_difference_as_percent_of_the_mean_size": 2.1, "mean_absolute_difference_in_changes_between_members_as_percent_of_their_mean_size": 4.8}, "PBEsol against r²SCAN": {"on_each_member's_sign": {"agree": 5, "disagree": 0}, "on_each_pair's_order": {"agree": 9, "disagree": 0, "too_close_to_tell": 1}, "mean_difference": -0.058, "mean_absolute_difference_as_percent_of_the_mean_size": 2.1, "mean_absolute_difference_in_changes_between_members_as_percent_of_their_mean_size": 3.2}}}, {"quantity": "Cl 2p3/2 binding energy from the clean face's vacuum level, in eV", "methods_and_checks": ["Plane-wave PAW DFT in VASP 6.6.1, as the difference of total energies with and without a core hole, corrected on a surface for the hole's periodic images. Each functional takes the same structure, which r²SCAN+rVV10 in our DFT code relaxed, mostly from a learned potential's proposal. Each element's binding energies are tied to one measured line, so the functionals' agreement on their size shows little, and it's their changes between members that test them. The runs have a frozen core, and on our test molecules r²SCAN's 2p shifts of Al, Si, P and S were on average 6 to 7% larger than all-electron PySCF's, by up to 0.6 eV, and some metals' were off by as large a share or more. A small shift whose initial- and final-state parts nearly cancel can be off by a larger one. A member with unlike atoms of an element gives the sort that its note names. Unless the quantity names an element, that atom can be of another element from one member to the next, as the one that binds comes first. Outside metals each face has its own zero, its vacuum level, so a change of binding energy between faces includes that of their potentials, and spectra wouldn't show it as it stands. Members can differ in their site and coverage, and their own records have the known errors."], "members": [{"member": "hydroxylated MgO(111), with 13.1 bridging OH per nm²", "note": "2p3/2 of Cl in SiH2Cl2, bonded to Si; the mean of 1 at 201.04 and 1 at 201.56 in r²SCAN; its sort is unchecked against measurements", "r²SCAN": 201.3, "HSE06": 201.22, "PBEsol": 201.39}, {"member": "hydroxylated α-Al₂O₃(0001), with 15.3 bridging OH per nm²", "note": "2p3/2 of Cl in SiH2Cl2, bonded to Si; its sort is unchecked against measurements", "r²SCAN": 202.82, "HSE06": 202.76, "PBEsol": 202.88}, {"member": "hydroxylated anatase TiO₂(001), with 4.7 terminal OH per nm²", "note": "2p3/2 of Cl in SiH2Cl2, bonded to Si, and to Ti of the surface; its own record has a doubt; its sort is unchecked against measurements", "r²SCAN": 204.16, "HSE06": 204.23, "PBEsol": 204.15}, {"member": "hydroxylated wurtzite ZnO(0001), with 5.6 bridging OH per nm²", "note": "2p3/2 of Cl in SiH2Cl2, bonded to Si, and to Zn of the surface; its own record has a doubt; its sort is unchecked against measurements", "r²SCAN": 203.1, "HSE06": 203.09, "PBEsol": 203.04}, {"member": "hydroxylated monoclinic ZrO₂(-111), with 4.5 bridging OH per nm²", "note": "2p3/2 of Cl in SiH2Cl2, bonded to Si, and to Zr of the surface; its sort is unchecked against measurements", "r²SCAN": 203.1, "HSE06": 203.09, "PBEsol": 203.17}], "agreement": {"margin": 0.1, "all methods": {"on_each_member's_sign": {"agree": 5, "disagree": 0}, "on_each_pair's_order": {"agree": 9, "disagree": 0, "too_close_to_tell": 1}}, "HSE06 against r²SCAN": {"on_each_member's_sign": {"agree": 5, "disagree": 0}, "on_each_pair's_order": {"agree": 9, "disagree": 0, "too_close_to_tell": 1}, "mean_difference": -0.018, "mean_absolute_difference_as_percent_of_the_mean_size": 0.0, "mean_absolute_difference_in_changes_between_members_as_percent_of_their_mean_size": 5.8}, "PBEsol against r²SCAN": {"on_each_member's_sign": {"agree": 5, "disagree": 0}, "on_each_pair's_order": {"agree": 9, "disagree": 0, "too_close_to_tell": 1}, "mean_difference": 0.03, "mean_absolute_difference_as_percent_of_the_mean_size": 0.0, "mean_absolute_difference_in_changes_between_members_as_percent_of_their_mean_size": 6.3}}}, {"quantity": "shift from free SiH2Cl2's Cl bonded to Si, in eV", "methods_and_checks": ["Plane-wave PAW DFT in VASP 6.6.1, as the difference of total energies with and without a core hole, corrected on a surface for the hole's periodic images. Each functional takes the same structure, which r²SCAN+rVV10 in our DFT code relaxed, mostly from a learned potential's proposal. Each element's binding energies are tied to one measured line, so the functionals' agreement on their size shows little, and it's their changes between members that test them. The runs have a frozen core, and on our test molecules r²SCAN's 2p shifts of Al, Si, P and S were on average 6 to 7% larger than all-electron PySCF's, by up to 0.6 eV, and some metals' were off by as large a share or more. A small shift whose initial- and final-state parts nearly cancel can be off by a larger one. A member with unlike atoms of an element gives the sort that its note names. Unless the quantity names an element, that atom can be of another element from one member to the next, as the one that binds comes first. Outside metals each face has its own zero, its vacuum level, so a change of binding energy between faces includes that of their potentials, and spectra wouldn't show it as it stands. Members can differ in their site and coverage, and their own records have the known errors."], "members": [{"member": "hydroxylated MgO(111), with 13.1 bridging OH per nm²", "note": "2p3/2 of Cl in SiH2Cl2, bonded to Si; the mean of 1 at -5.42 and 1 at -4.89 in r²SCAN; counted from free SiH2Cl2's Cl bonded to Si; its sort is unchecked against measurements", "r²SCAN": -5.15, "HSE06": -5.21, "PBEsol": -5.06}, {"member": "hydroxylated α-Al₂O₃(0001), with 15.3 bridging OH per nm²", "note": "2p3/2 of Cl in SiH2Cl2, bonded to Si; counted from free SiH2Cl2's Cl bonded to Si; its sort is unchecked against measurements", "r²SCAN": -3.63, "HSE06": -3.68, "PBEsol": -3.57}, {"member": "hydroxylated anatase TiO₂(001), with 4.7 terminal OH per nm²", "note": "2p3/2 of Cl in SiH2Cl2, bonded to Si, and to Ti of the surface; counted from free SiH2Cl2's Cl bonded to Si; its own record has a doubt; its sort is unchecked against measurements", "r²SCAN": -2.3, "HSE06": -2.21, "PBEsol": -2.31}, {"member": "hydroxylated wurtzite ZnO(0001), with 5.6 bridging OH per nm²", "note": "2p3/2 of Cl in SiH2Cl2, bonded to Si, and to Zn of the surface; counted from free SiH2Cl2's Cl bonded to Si; its own record has a doubt; its sort is unchecked against measurements", "r²SCAN": -3.35, "HSE06": -3.35, "PBEsol": -3.41}, {"member": "hydroxylated monoclinic ZrO₂(-111), with 4.5 bridging OH per nm²", "note": "2p3/2 of Cl in SiH2Cl2, bonded to Si, and to Zr of the surface; counted from free SiH2Cl2's Cl bonded to Si; its sort is unchecked against measurements", "r²SCAN": -3.35, "HSE06": -3.35, "PBEsol": -3.28}], "agreement": {"margin": 0.1, "all methods": {"on_each_member's_sign": {"agree": 5, "disagree": 0}, "on_each_pair's_order": {"agree": 9, "disagree": 0, "too_close_to_tell": 1}}, "HSE06 against r²SCAN": {"on_each_member's_sign": {"agree": 5, "disagree": 0}, "on_each_pair's_order": {"agree": 9, "disagree": 0, "too_close_to_tell": 1}, "mean_difference": -0.004, "mean_absolute_difference_as_percent_of_the_mean_size": 1.1, "mean_absolute_difference_in_changes_between_members_as_percent_of_their_mean_size": 5.9}, "PBEsol against r²SCAN": {"on_each_member's_sign": {"agree": 5, "disagree": 0}, "on_each_pair's_order": {"agree": 9, "disagree": 0, "too_close_to_tell": 1}, "mean_difference": 0.03, "mean_absolute_difference_as_percent_of_the_mean_size": 1.6, "mean_absolute_difference_in_changes_between_members_as_percent_of_their_mean_size": 6.4}}}, {"quantity": "shift from the substrate's own line, of a surface atom that the species has changed, in eV", "methods_and_checks": ["Plane-wave PAW DFT in VASP 6.6.1, as the difference of total energies with and without a core hole, corrected on a surface for the hole's periodic images. Each functional takes the same structure, which r²SCAN+rVV10 in our DFT code relaxed, mostly from a learned potential's proposal. Each element's binding energies are tied to one measured line, so the functionals' agreement on their size shows little, and it's their changes between members that test them. The runs have a frozen core, and on our test molecules r²SCAN's 2p shifts of Al, Si, P and S were on average 6 to 7% larger than all-electron PySCF's, by up to 0.6 eV, and some metals' were off by as large a share or more. A small shift whose initial- and final-state parts nearly cancel can be off by a larger one. A member with unlike atoms of an element gives the sort that its note names. Unless the quantity names an element, that atom can be of another element from one member to the next, as the one that binds comes first. Outside metals each face has its own zero, its vacuum level, so a change of binding energy between faces includes that of their potentials, and spectra wouldn't show it as it stands. Members can differ in their site and coverage, and their own records have the known errors."], "members": [{"member": "hydroxylated MgO(111), with 13.1 bridging OH per nm²", "note": "1s of surface O bonded to H and Mg, and to Si of the species; its sort is unchecked against measurements", "r²SCAN": 3.23, "HSE06": 3.28, "PBEsol": 3.02}, {"member": "hydroxylated α-Al₂O₃(0001), with 15.3 bridging OH per nm²", "note": "1s of surface O bonded to H and Al, and to Si of the species; its sort is unchecked against measurements", "r²SCAN": 2.82, "HSE06": 2.83, "PBEsol": 2.63}, {"member": "hydroxylated anatase TiO₂(001), with 4.7 terminal OH per nm²", "note": "2p3/2 of surface Ti bonded to 5 O, and to Cl of the species; its own record has a doubt; its sort is unchecked against measurements", "r²SCAN": -0.07, "HSE06": -0.13, "PBEsol": -0.07}, {"member": "hydroxylated wurtzite ZnO(0001), with 5.6 bridging OH per nm²", "note": "2p3/2 of surface Zn bonded to 3 O, and to Cl of the species; its own record has a doubt; its sort is unchecked against measurements. Its polar slab has a field that, by a PBEsol test of one ending, lowers the top's lines against the substrate's own by roughly 0.2 eV, which can be most of a shift.", "r²SCAN": 0.45, "HSE06": 0.49, "PBEsol": 0.38}, {"member": "hydroxylated monoclinic ZrO₂(-111), with 4.5 bridging OH per nm²", "note": "3d5/2 of surface Zr bonded to 6 O, and to Cl of the species; its sort is unchecked against measurements", "r²SCAN": 0.13, "HSE06": 0.13, "PBEsol": 0.12}], "agreement": {"margin": 0.1, "all methods": {"on_each_member's_sign": {"agree": 4, "disagree": 0, "too_close_to_tell": 1}, "on_each_pair's_order": {"agree": 10, "disagree": 0}}, "HSE06 against r²SCAN": {"on_each_member's_sign": {"agree": 4, "disagree": 0, "too_close_to_tell": 1}, "on_each_pair's_order": {"agree": 10, "disagree": 0}, "mean_difference": 0.008, "mean_absolute_difference_as_percent_of_the_mean_size": 2.4, "mean_absolute_difference_in_changes_between_members_as_percent_of_their_mean_size": 2.8}, "PBEsol against r²SCAN": {"on_each_member's_sign": {"agree": 4, "disagree": 0, "too_close_to_tell": 1}, "on_each_pair's_order": {"agree": 10, "disagree": 0}, "mean_difference": -0.096, "mean_absolute_difference_as_percent_of_the_mean_size": 7.2, "mean_absolute_difference_in_changes_between_members_as_percent_of_their_mean_size": 6.5}}}]}